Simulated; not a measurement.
{"formula": "KCaAs", "space_group": "P4/nmm", "property": "spin–orbit splittings at the band edges", "method": {"name": "r²SCAN with spin–orbit coupling", "program": "dft", "known_error": "In our tests on 11 semiconductors with no atom heavier than tellurium, r²SCAN's split-off energies were typically 5% under the measured ones (in Carrier and Wei, arXiv:cond-mat/0403409), while its gaps are usually too narrow, and its spin splittings have had only one test against measurement (Sakano et al., arXiv:1205.3005)."}, "notes": ["The bands, and so the gap, were made self-consistent with spin–orbit coupling, with no atom moved.", "The crystal has an inversion, which with time reversal keeps every level twofold, so no band's spins are split.", "Coordinates of k are in the reciprocal axes of the conventional cell.", "The remaining notes are on the crystal's structure and ground state.", "The gap in r²SCAN+rVV10 is typically 20 to 30% too narrow, by our tests."], "structure": {"origin_choice": 2, "cell": {"a": 5.075, "c": 7.631}, "sites": [["K", "2c", 0.25, 0.25, 0.3754], ["Ca", "2a", 0.75, 0.25, 0], ["As", "2c", 0.25, 0.25, 0.806]], "relaxed_in": "r²SCAN+rVV10", "starting_structure": "a calculated one, made by putting other elements into a structure from the Materials Project or the Crystallography Open Database and relaxing it with the learned potential PET-OMat"}, "values": {"r²SCAN_gap_without_the_coupling_eV": 1.99, "r²SCAN_gap_with_the_coupling_eV": 1.98, "valence_top_at": "near k = (0.38, 0.38, 0)", "conduction_bottom_at": "Γ", "valence_spin_splitting_meV": 0, "valence_spin_splitting_coefficient_α_eV_Å": 0, "conduction_spin_splitting_meV": 0, "conduction_spin_splitting_coefficient_α_eV_Å": 0}, "ground_state": {"method": "r²SCAN+rVV10", "program": "dft", "energy_above_hull_meV_per_atom": 0, "magnetic_order": "none"}, "notes_on_the_results": {"notes": ["Without the coupling, neither edge is a threefold level that lies clear of the other bands, so no split-off energy is given."]}, "run_times": {"this_property": ["r²SCAN single point, 2 runs (6 atoms): 5 s (75 k-points) and 7 s (192 k-points) on 4 vCPUs (AMD EPYC).", "r²SCAN single point with band energies, 2 runs (6 atoms, 75 k-points): 6 s (bands at 17 k-points) and 7 s (bands at 39 k-points) on 4 vCPUs (AMD EPYC).", "r²SCAN+SOC single point with band energies (6 atoms, 75 k-points, with a search for the band edges over many further k-points): 6 s on 16 vCPUs (AMD EPYC).", "Together these used 3.3 vCPU-minutes."]}}